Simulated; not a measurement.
{"formula": "Tl2CdNiF6", "space_group": "Fm-3m", "property": "electric field gradients and quadrupole couplings", "method": {"name": "r²SCAN+U (U = 2.4 eV on Ni)", "program": "dft", "known_error": "In our tests on 74 crystals, none a known magnet or with a U, 83 quadrupole couplings lay typically 10% from the measured ones, but small ones can be far off, and in four salts with nearly degenerate d orbitals Fe's Mössbauer splittings were mostly 1.6 to 3 times too large."}, "notes": ["The gradients are for atoms at rest. Vzz is the tensor's principal value of largest size.", "Spin–orbit coupling is left out, which can move the gradients at and beside Tl. In our tests it moved some heavy elements' by next to nothing, and Bi's in Bi₂Se₃ by over half.", "We haven't compared a gradient at Tl with measurement, so the known error doesn't cover it.", "The gradients are those of the magnetic state, whose order, uneven filling of the orbitals or slight distortion can give a site a gradient or an asymmetry that the structure's symmetry forbids. Where it makes a site's atoms differ, the largest is given.", "The remaining notes are on the crystal's structure and ground state.", "In our tests on five chlorides and bromides, the gap in r²SCAN with a U was up to 1.5 eV too narrow. We have tested no fluoride, whose gap may be several eV too narrow.", "With spin–orbit coupling a gap in r²SCAN+U is usually too narrow, so it needn't be nearer the real one than the gap without.", "r²SCAN+U can choose the wrong magnetic order, or give one to a crystal that really has none."], "values": {"sites": {"Tl": {"Vzz_1e21_V_per_m2": -0.005, "asymmetry": 0.0}, "Cd": {"Vzz_1e21_V_per_m2": 0.016, "asymmetry": 0.0}, "Ni": {"Vzz_1e21_V_per_m2": 0.0}, "F": {"Vzz_1e21_V_per_m2": 8.84, "asymmetry": 0.0, "Vzz_axis": "along ⟨100⟩ (along its bonds to Cd and Ni)"}}}, "structure": {"cell": {"a": 8.478}, "sites": [["Tl", "8c", 0.25, 0.25, 0.25], ["Cd", "4a", 0, 0, 0], ["Ni", "4b", 0.5, 0.5, 0.5], ["F", "24e", 0.2623, 0, 0]], "relaxed_in": "r²SCAN+U (U = 2.4 eV on Ni)", "starting_structure": "a calculated one from the Alexandria database"}, "ground_state": {"method": "r²SCAN+U", "program": "dft", "energy_above_hull_meV_per_atom": 0, "magnetic_order": "antiferromagnetic"}, "notes_on_the_results": {"notes": ["Among the atoms of F, Vzz lies along 3 different directions.", "By Löwdin's projections, F's p orbital along the axis of Vzz holds 1.85 electrons, and the two across it 1.93 each on average. These counts move charge from anions to cations, so they compare only between sites with like neighbours, and to about 0.03 electron. In our tests an imbalance of under 0.2 electron followed the gradient poorly."]}, "run_times": {"this_property": ["r²SCAN+U single point with electric field gradients (20 atoms, 216 k-points, spin-polarised): 34 s on 16 vCPUs (Intel Xeon).", "r²SCAN+U single point (20 atoms, 216 k-points, spin-polarised): 31 s on 16 vCPUs (Intel Xeon).", "Together these used 17 vCPU-minutes."]}}